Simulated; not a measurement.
{"formula": "Rb2AcPuO6", "space_group": "Fm-3m", "property": "magnetic ground state among collinear orders", "method": {"name": "r²SCAN", "program": "dft", "known_error": "On compounds of Ce, Yb and the actinides in our tests, it told rightly whether a magnet has a net moment or is an antiferromagnet in 29 of 41, and gave moments to 30 of 43 that have no magnetic order."}, "notes": ["The moments are spins alone, and a site's is that within a sphere whose radius is about 0.4 of its atom's shortest bond.", "The values with spin–orbit coupling rest on a further run, with no atom moved and the spins started along c. All the others leave it out. A small change in an actinide's spin doesn't show that the coupling matters little.", "A partly filled 5f shell has several states in r²SCAN, and a calculation can end in one that is up to 0.1 eV per atom above the lowest, with another gap and another ranking of the magnetic orders.", "The moments on plutonium are the spins alone, without the orbital moment, which opposes the spin and is usually as large or larger. The real moments on plutonium, and their order, may be quite different, or they may vanish.", "r²SCAN puts the filled 5f levels of plutonium too high and the empty ones too low, so the real gap may be much wider than r²SCAN's, as it was by 1.5 to 2 eV in our tests of three dioxides.", "With spin–orbit coupling a gap in r²SCAN is usually too narrow, so it needn't be nearer the real one than the gap without."], "caution": "Some of these results are doubtful; see the notes after them.", "structure": {"cell": {"a": 8.951}, "sites": [["Rb", "8c", 0.25, 0.25, 0.25], ["Ac", "4a", 0, 0, 0], ["Pu", "4b", 0.5, 0.5, 0.5], ["O", "24e", 0.2757, 0, 0]], "relaxed_in": "r²SCAN", "starting_structure": "a calculated one from the Alexandria database"}, "values": {"magnetic_order": "antiferromagnetic", "kind_of_order_is_decided_in_this_method": true, "net_moment_μB_per_formula_unit": 0.0, "site_moments_μB": {"Pu": [1.2, -1.2], "O": [0.06, -0.06]}, "with_spin_orbit": {"sizes_of_spin_moments_μB": {"Pu": 1.1}}, "without_it_on_the_same_k_points": {"sizes_of_spin_moments_μB": {"Pu": 1.2}}, "list_of_orders": [{"order": "the ground state's order (spins opposed in half of the Pu–Pu pairs at 6.33 Å)", "energy_meV_per_magnetic_atom": -3.4}, {"order": "parallel spins", "energy_meV_per_magnetic_atom": 0}, {"order": "spins opposed in 2/3 of the Pu–Pu pairs at 6.33 Å", "energy_meV_per_magnetic_atom": 0.0}, {"order": "no moments", "energy_meV_per_magnetic_atom": 703}]}, "ground_state": {"method": "r²SCAN", "program": "dft", "energy_above_hull_meV_per_atom": 0}, "notes_on_the_results": {"notes": ["By their coarse meshes of k-points, the list's energies can be several meV off.", "Spins are opposed in half of the Pu–Pu pairs at 6.33 Å and in all at 8.95 Å. The spins form alternating (111) layers, 5.2 Å apart. With its spins parallel, the net moment is 1.00 μB per formula unit, which counts the spin outside the spheres too.", "This is the lowest state found from four collinear starts. The list's distances and energies, per Pu, are from rougher runs with fewer k-points, on the structure relaxed from parallel spins. With the full k-points, and relaxed only where that promised a gain, this state lies 3.4 meV per Pu below parallel spins. Relaxing this order promised next to no gain, so its structure is the one to which the parallel start relaxed. In the list, the state at +703 is a metal."]}}